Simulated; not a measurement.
{"material": "A free film of brookite (Pbca) TiO2 with (100) faces, 6 layers of cations thick, at its crystal's own lattice, with 1 × (HF taken up) on each face of the cell", "series": ["A free film of brookite (Pbca) TiO2 with (100) faces, 6 layers of cations thick, at its crystal's own lattice, with both faces ended alike. What changes is the ending.", "A free film of brookite (Pbca) TiO2 with (100) faces, 6 layers of cations thick, at its crystal's own lattice, with n × (HF taken up) on each face of the cell. What changes is the number n."], "method": "Plane-wave PAW DFT in VASP 6.6.1, with static nuclei and a 600 eV cutoff, on a neutral periodic film of Ti12O24H2F2 with 14 Å of vacuum and a dipole correction. It was cut from the crystal's r²SCAN+rVV10 structure (indexed on a cell of 9.167, 5.441 and 5.123 Å at 90.0°, 90.0° and 90.0°), with a face of 5.123 × 5.441 Å at 90.0°. Energies are on a 2×2 k-mesh that is shifted off Γ. Levels are on a 2×2 one with Γ, which can miss a band's edge, and so are HSE06's energies, as differences from r²SCAN+rVV10's. One-shot HSE06 is HSE06's energy and levels on r²SCAN+rVV10's orbitals, without self-consistency. There is no vibrational energy, substrate or electrode. The learned potential PET-MAD, with an electrostatic term of ours, relaxed 902 arrangements of a face on 3 cuts of the crystal, with the inside held, and then 67 whole films. With its steps, r²SCAN+rVV10 relaxed 4 structures, and this is the lowest that keeps the phase. The others ended +0.02, +0.24 and +0.31 eV from it. No larger cell was searched, and no other phase unless the film fell into it. Every atom was free, with no symmetry. The other functionals' values are single points on that structure and on its crystal's. By our own marks, a film keeps its phase if at most a twentieth of its middle layers' bonds break, as few are new, and as vectors they lie within 0.35 Å of the crystal's on average. A bond that moves by over 1.2 Å counts as broken.", "known_errors": ["We have no measured energy for this sort of ending.", "The crystals' ionisation energies in HSE06, one-shot or self-consistent, against 9 from photoemission on oxides and GaN: 7% off on average (our mark is 10%), and 3 are too large in size; the changes between them are 71% off (mark 50%), and 24 of 27 go the right way. This missed our marks.", "A search with twice the effort, from another seed, found a lower form, by over 0.02 J/m², in 3 of 34 films with an ending or moved ions that keep their phase. The largest gain was 0.09 J/m², or 8% of their mean surface energy.", "The records give the forms so found, but a film with no such start may have missed as much.", "With hydrogen on the faces, the levels depend on which of several nearly tied arrangements is lowest. In 33 of our first 94 watered films with several forms, those within 0.1 eV of each other differed by over 0.5 eV in the vacuum's step, and by up to 1.9 eV, or 30% of an ionisation energy.", "In PBEsol, Quantum ESPRESSO's energies for each area differ from VASP's by 1.1% on average, in 82 of our bare films.", "On average over the 83 of our bare TiO2 films that had both, one-shot HSE06 differs from self-consistent HSE06 by 1.2% in the energy for each area, -0.04 eV (-0.4%) in the ionisation energy and +0.40 eV (+10.1%) in the gap.", "All these functionals put the anatase, brookite and α-PbO₂-type crystals under rutile, but calorimetry has the first two 27 and 7 meV per cation over it (Ranade et al., 2002), so comparisons of TiO2's phases are biased against rutile."], "doubts": ["Some of these results are doubtful; see the notes after them."], "thickness_at_the_crystal's_density_nm": 1.38, "r²SCAN+rVV10_phase": "Of the 42 bonds that its middle has as cut, it has broken 0, and it has made 0 new. As vectors they lie 0.05 Å from the crystal's. The coordination there is 5.7. So it keeps its phase.", "energies": {"about": "The film's energy over that of its crystal and the gases, for the area of its two faces, so it's their mean. The cell takes up 2 HF, as free molecules at 0 K.", "surface_energy_J_per_m2": {"r²SCAN+rVV10": 0.259, "r²SCAN": 0.094, "PBEsol": 0.051, "LDA": 0.12, "one-shot HSE06": 0.024, "HSE06": 0.028, "spread_as_percent_of_the_main_value": 91}, "the_compound's_usual_phase": "rutile (P4₂/mnm)", "the_film's_energy_over_that_phase's_crystal_and_the_gases_meV_per_cation": {"r²SCAN+rVV10": 59.2, "r²SCAN": -1.6, "PBEsol": -27.0, "LDA": 3.0, "one-shot HSE06": -35.8, "HSE06": -33.6}, "its_own_crystal's_part_of_that_meV_per_cation": {"r²SCAN+rVV10": -15.8, "r²SCAN": -28.7, "PBEsol": -41.9, "LDA": -31.7, "one-shot HSE06": -42.7, "HSE06": -41.7}, "coverage": "3.59 × (HF taken up) per nm²", "energy_of_the_change_from_the_bare_film_eV": {"for": "each (HF taken up)", "r²SCAN+rVV10": -1.938, "r²SCAN": -1.843, "PBEsol": -1.666, "LDA": -1.897, "one-shot HSE06": -1.653, "HSE06": -1.662, "methods_agree_on_the_sign": "yes"}}, "r²SCAN+rVV10_stress": {"about": "The film's stress beyond its crystal's, as the mean of its two faces. It's positive where a face would shrink, and x is along the cell's first axis.", "surface_stress_N_per_m": {"xx": -0.79, "yy": -0.94, "xy": 0.15}}, "levels_eV": {"the_top's_vacuum_over_the_bottom's": {"r²SCAN+rVV10": -0.11, "r²SCAN": -0.11, "PBEsol": -0.12, "LDA": -0.11, "HSE06": -0.1}, "about_the_edges": "Against the vacuum beside each face. The film's own edges are its last filled and first empty levels, wherever in the film they lie. The crystal's edges are those of the bulk, placed by the mean potential at the middle layers' cations, so they leave out surface states and confinement.", "the_film's_own_edges": {"r²SCAN+rVV10": {"top": {"ionisation_energy": 8.57, "electron_affinity": 5.64}, "bottom": {"ionisation_energy": 8.68, "electron_affinity": 5.75}, "gap": 2.93}, "one-shot HSE06": {"top": {"ionisation_energy": 9.27, "electron_affinity": 4.8}, "bottom": {"ionisation_energy": 9.38, "electron_affinity": 4.91}, "gap": 4.47}, "HSE06": {"top": {"ionisation_energy": 9.39, "electron_affinity": 5.3}, "bottom": {"ionisation_energy": 9.49, "electron_affinity": 5.4}, "gap": 4.09}}, "the_crystal's_edges": {"r²SCAN+rVV10": {"top": {"ionisation_energy": 8.44, "electron_affinity": 5.73}, "bottom": {"ionisation_energy": 8.55, "electron_affinity": 5.84}, "gap": 2.72}, "one-shot HSE06": {"top": {"ionisation_energy": 9.15, "electron_affinity": 4.91}, "bottom": {"ionisation_energy": 9.26, "electron_affinity": 5.01}, "gap": 4.25}, "HSE06": {"top": {"ionisation_energy": 9.26, "electron_affinity": 5.4}, "bottom": {"ionisation_energy": 9.36, "electron_affinity": 5.5}, "gap": 3.86}}, "change_in_the_crystal's_ionisation_energy_from_the_bare_film_as_the_faces'_mean": {"r²SCAN+rVV10": 0.49, "one-shot HSE06": 0.49, "HSE06": 0.53, "methods_agree_on_the_sign": "yes"}}, "r²SCAN+rVV10_structure": {"about": "Coordinations are Hoppe's effective ones, with their weighted bond lengths. An anion's charge is Bader's, with its hydrogens'. A face's anions are those down to 1.2 Å under its outer layer of cations.", "space_group_within_0.05_A": "P1", "its_cut_leaves_two_like_faces": false, "the_crystal": {"coordination": 5.8, "bond_A": 1.943, "bader_charge_e": 2.35, "anions": ["16 O on 3 cations at 1.96 Å, -1.18 e"]}, "layers_of_cations_from_the_top": {"coordination": [4.8, 5.8, 5.7, 5.7, 5.7, 4.8], "bond_A": [1.889, 1.943, 1.94, 1.942, 1.936, 1.877], "bader_charge_e": [2.33, 2.35, 2.35, 2.35, 2.35, 2.32]}, "each_face's_anions_and_any_foreign_ones_inside": {"top": ["1 F on 1 cation at 1.74 Å, -0.59 e", "1 O on 2 cations at 1.82 Å, -1.07 e", "2 O on 3 cations at 1.96 Å, -1.16 e", "1 OH on 2 cations at 1.98 Å, -0.59 e"], "bottom": ["1 F on 1 cation at 1.76 Å, -0.63 e", "2 O on 2 cations at 1.82 Å, -1.11 e", "1 O on 3 cations at 1.94 Å, -1.20 e", "1 OH on 2 cations at 1.99 Å, -0.61 e"]}, "cell_A": [[5.123, 0.0, 0.0], [0.0, 5.441, 0.0], [0.0, 0.0, 30.4]], "fractional_positions": {"F": "0.3938 0.5202 0.7701; 0.3594 0.5933 0.2299", "Ti": "0.4146 0.5293 0.7129; 0.3399 0.0754 0.6582; 0.8481 0.3909 0.6501; 0.3384 0.5984 0.5809; 0.8304 0.9089 0.5789; 0.1103 0.1045 0.5028; 0.6072 0.4140 0.5014; 0.1078 0.6043 0.4292; 0.6120 0.9167 0.4291; 0.3428 0.1019 0.3518; 0.8394 0.4258 0.3497; 0.3334 0.6269 0.2874", "H": "0.8133 0.8220 0.6949; 0.9085 0.9873 0.3115", "O": "0.2723 0.8232 0.6945; 0.7524 0.6540 0.6939; 0.6141 0.2217 0.6922; 0.1485 0.3410 0.6887; 0.0008 0.1064 0.6245; 0.5127 0.3968 0.6201; 0.5086 0.8946 0.6118; 0.0073 0.6179 0.6109; 0.1542 0.8622 0.5444; 0.6541 0.6606 0.5437; 0.7877 0.1606 0.5385; 0.2862 0.3618 0.5375; 0.4362 0.1211 0.4716; 0.9333 0.3984 0.4711; 0.9353 0.8995 0.4599; 0.4347 0.6212 0.4596; 0.2862 0.8628 0.3935; 0.7856 0.6620 0.3930; 0.6549 0.1604 0.3870; 0.1553 0.3682 0.3861; 0.0066 0.1314 0.3207; 0.5119 0.3921 0.3189; 0.0025 0.6205 0.3075; 0.4747 0.9042 0.3072"}}, "notes_on_the_results": {"doubts": ["It was cut through a plane of cations, which left at least one face grooved or stepped, with its outer plane only partly filled. Its layers here are equal groups of cations in order of their heights as cut, and one may span two planes. Its faces have since rearranged, and a cation has moved by 1.5 Å.", "It lies on another cut of the crystal than the one that breaks the fewest bonds, on which it ended higher or left its phase. Like films may lie on either cut, and a difference between them can be mainly due to that.", "The bare film that its change counts from lies on another cut of the crystal, so that change includes rearranging the film from one cut to the other."]}, "run_times": ["a crystal's r²SCAN+rVV10 relaxation in VASP, with steps from PET-MAD (24 atoms): 976 s on 16 vCPUs (Intel Xeon).", "a search of the faces with the learned potential PET-MAD, 7 runs (36 to 40 atoms): 119 to 414 s each on 16 vCPUs (AMD EPYC, Intel Xeon).", "a film's r²SCAN+rVV10 relaxation in VASP, with steps from PET-MAD, 5 runs (36 to 40 atoms): 1,003 to 1,923 s each on 16 vCPUs (AMD EPYC, Intel Xeon).", "relaxations with the learned potential PET-MAD, 3 runs (36 to 40 atoms): 20 to 31 s each on 8 vCPUs (AMD EPYC).", "a film's single points in VASP, in r²SCAN+rVV10, r²SCAN, PBEsol and the LDA, with Bader's charges by critic2, 2 runs (36 to 40 atoms): 564 to 1,108 s each on 16 vCPUs (AMD EPYC, Intel Xeon).", "a film's one-shot HSE06 single point in VASP, after one in r²SCAN+rVV10, 2 runs (36 to 40 atoms): 364 to 694 s each on 16 vCPUs (AMD EPYC).", "a film's HSE06 single point in VASP, after one in r²SCAN+rVV10, 2 runs (36 to 40 atoms): 2,184 to 5,483 s each on 32 vCPUs (AMD EPYC).", "a crystal's single points in VASP, in r²SCAN+rVV10, r²SCAN, PBEsol and the LDA, with Bader's charges by critic2, 2 runs (6 to 24 atoms): 170 to 459 s each on 8 vCPUs (AMD EPYC).", "a crystal's one-shot HSE06 single point in VASP, after one in r²SCAN+rVV10, 2 runs (24 atoms): 167 to 318 s each on 16 vCPUs (AMD EPYC).", "a crystal's HSE06 single point in VASP, after one in r²SCAN+rVV10, 3 runs (6 to 24 atoms): 2,179 to 6,388 s each on 32 vCPUs (AMD EPYC).", "a crystal's single points in VASP, in r²SCAN+rVV10, r²SCAN, PBEsol and the LDA, with Bader's charges by critic2 (24 atoms): 640 s on 16 vCPUs (AMD EPYC).", "a crystal's r²SCAN+rVV10 relaxation in VASP, with steps from PET-MAD (6 atoms): 218 s on 8 vCPUs (AMD EPYC).", "a crystal's one-shot HSE06 single point in VASP, after one in r²SCAN+rVV10 (6 atoms): 351 s on 8 vCPUs (AMD EPYC).", "a molecule's r²SCAN+rVV10 relaxation in VASP, and its single points in the other functionals (2 atoms): 496 s on 16 vCPUs (AMD EPYC)."]}